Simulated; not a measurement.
{"formula": "Pr3Si2S8Br", "space_group": "C2/c", "property": "refractive index and optical absorption", "method": {"name": "r²SCAN by independent particles, moved to HSE06's gap, without excitons, local fields, phonons or spin–orbit coupling", "program": "our DFT code"}, "notes": ["The 4f electrons of Pr are held in the core, so every transition from or to them is missing, and the real crystal can absorb light below these onsets.", "The onsets share the error of HSE06's gap. In our tests on six semiconductors with 4f electrons in the core, HSE06's gap was narrower than the measured one, mostly an edge of absorption, by 0.35 eV on average and by up to 0.6.", "The remaining notes are on the crystal's structure and ground state.", "Pr is calculated as trivalent, with its 4f electrons held in the core, so their moment and levels are left out. Its PAW file is pslibrary's, regenerated with an added f projector that was set by agreement with VASP.", "The gap in r²SCAN is usually too narrow, but the 4f levels that are left out, above all Pr's and Tb's, can really lie inside a wide gap, and make the real one narrower still."], "structure": {"cell": {"a": 15.831, "b": 7.786, "c": 11.005, "beta": 97.21}, "sites": [["Pr", "4e", 0, 0.1073, 0.25], ["Pr", "8f", 0.1952, 0.379, 0.6844], ["Si", "8f", 0.1602, 0.034, 0.0305], ["S", "8f", 0.0668, 0.1546, 0.5495], ["S", "8f", 0.1459, 0.2467, 0.1448], ["S", "8f", 0.1487, 0.0946, 0.842], ["S", "8f", 0.2169, 0.4287, 0.4155], ["Br", "4e", 0, 0.5047, 0.25]], "relaxed_in": "r²SCAN", "starting_structure": "a measured one from the Crystallography Open Database"}, "values": {"refractive_index_at_long_wavelengths": 2.37, "electronic_permittivity": 5.6, "refractive_index_at_589_nm": 2.47, "refractive_index_at_589_nm_by_polarisation": {"at 10° from a": 2.46, "along b": 2.46, "nearly perpendicular to the ab plane": 2.49}, "birefringence_at_long_wavelengths": 0.026, "birefringence_at_589_nm": 0.033, "abbe_number": 17, "onset_of_direct_absorption_at_1_per_μm_eV": 3.91, "onset_above_band_gap_eV": 0.23, "onset_of_direct_absorption_at_10_per_μm_eV": 4.22, "direct_absorption_at_589_nm_per_μm": 0, "efficiency_of_an_ideal_solar_cell_0.5_μm_thick_by_direct_absorption_percent": 0.1}, "ground_state": {"method": "r²SCAN", "program": "our DFT code", "energy_above_hull_meV_per_atom": 0, "magnetic_order_without_4f_moments": "none"}, "notes_on_the_results": {"notes": ["Every transition is moved up by 0.56 eV, which makes the least direct gap 3.70 eV, as in HSE06. The band gap in HSE06 is 3.68 eV, and without phonons nothing is absorbed between the two.", "The transition across r²SCAN's least direct gap, at Γ, is forbidden or nearly so: its Kane energy 2|p|²/m is under 0.01 eV. The first transition at that point whose mean Kane energy is 1 eV or more lies 0.87 eV higher.", "Some polarisation reaches 1 per μm at 3.86 eV, and at 4.00 eV all of them do, a spread of 0.15 eV. The first polarisation lies at 19° from a and the last at 40° from c, 62° apart.", "Up to 11 eV, the mean ε₂, smoothed, has a peak of 9.3 at 6.0 eV."], "on_the_method": {"known_error": "We have no test with 4f electrons held in the core, and in our tests on 54 other crystals with direct gaps over 1.2 eV, it missed the refractive index measured below the gap by 3% on average."}}, "run_times": {"this_property": ["Our DFT code, HSE06 single point with band energies (28 atoms, 9 k-points, bands at 7 k-points): 9.0 min on 16 vCPUs (AMD EPYC).", "Our DFT code, r²SCAN single point with independent-particle optics, 2 runs (28 atoms, 30 k-points): 20 s (1 k-point for the optics, 85 empty bands) and 6.2 min (153 empty bands) on 16 vCPUs (AMD EPYC).", "Together these used 4.1 vCPU-hours."]}}